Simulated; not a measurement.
{"formula": "SrZnIn", "space_group": "P-6m2", "property": "electric field gradients and quadrupole couplings", "method": {"name": "r²SCAN", "program": "dft", "known_error": "In our tests on 74 crystals, 83 quadrupole couplings of various elements lay typically 10% from the measured ones, and within 25% four times in five, though small ones can be far off."}, "notes": ["The gradients are for atoms at rest. Vzz is the tensor's principal value of largest size. A coupling is the size of eQVzz/h, for the isotope's tabulated quadrupole moment Q (Stone, IAEA, INDC(NDS)-0833, 2021).", "Spin–orbit coupling is left out, which can move the gradients at and beside In. In our tests it moved some heavy elements' by next to nothing, and Bi's in Bi₂Se₃ by over half."], "caution": "Some of these results are doubtful; see the notes after them.", "structure": {"cell": {"a": 4.823, "c": 4.081}, "sites": [["Sr", "1a", 0, 0, 0], ["Zn", "1d", "1/3", "2/3", 0.5], ["In", "1f", "2/3", "1/3", 0.5]], "relaxed_in": "r²SCAN", "starting_structure": "a calculated one from the Alexandria database"}, "values": {"sites": {"Sr": {"Vzz_1e21_V_per_m2": 0.12, "asymmetry": 0.0, "isotope": "87Sr", "quadrupole_coupling_size_MHz": 0.898, "highest_NQR_line_MHz": 0.15}, "Zn": {"Vzz_1e21_V_per_m2": 9.58, "asymmetry": 0.0, "isotope": "67Zn", "quadrupole_coupling_size_MHz": 28.3, "highest_NQR_line_MHz": 8.48}, "In": {"Vzz_1e21_V_per_m2": 17.1, "asymmetry": 0.0, "Vzz_axis": "along c", "isotope": "115In", "quadrupole_coupling_size_MHz": 319, "highest_NQR_line_MHz": 53.2}}}, "ground_state": {"method": "r²SCAN", "program": "dft", "energy_above_hull_meV_per_atom": 20, "magnetic_order": "none"}, "notes_on_the_results": {"notes": ["By Löwdin's projections, In's p orbital along the axis of Vzz holds 0.76 electrons, and the two across it 1.02 each on average. These counts move charge from anions to cations, so they compare only between sites with like neighbours, and to about 0.03 electron. In our tests such counts followed large changes of a gradient, but not always those of about 10%.", "At Sr and Zn, a coarser mesh of k-points may change the gradient by up to a quarter, or by 0.04 × 10²¹ V/m² where it is small.", "The remaining notes are on the crystal's structure and ground state.", "Another structure of this formula, one from OQMD in space group Pnma, lies 16 meV per atom below the crystal."]}, "run_times": {"this_property": ["r²SCAN single point with electric field gradients (3 atoms, 14,283 k-points): 9 s on 16 vCPUs (AMD EPYC).", "r²SCAN single point with electric field gradients (3 atoms, 5,780 k-points): 38 s on 4 vCPUs (Intel Xeon).", "r²SCAN single point (3 atoms, 3,136 k-points): 18 s on 4 vCPUs (Intel Xeon).", "Together these used 6.1 vCPU-minutes."]}}